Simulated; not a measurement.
{"formula": "SrCaMn2O6", "space_group": "I-42m", "property": "infrared spectrum", "method": {"name": "r²SCAN+U (U = 1.7 eV on Mn), from the harmonic vibrations at Γ and the Born charges, with those charges from Berry phases, and with the electronic permittivity in PBEsol+U (U = 3.9 eV on Mn)", "program": "dft", "known_error": "In our tests of r²SCAN on 200 measured infrared and Raman lines of 41 crystals, half of the frequencies were within 1.6% and nine in ten within 7%, soft ones worst, but no intensity was compared with a measurement; none of those tests was on a magnet."}, "notes": ["By symmetry, the optical modes are 2A1 + 2B1, seen in Raman spectra alone; 5B2 + 8E, seen in both Raman and infrared spectra; and 2A2, seen in neither.", "Only a few kinds of bond are examined in naming a mode's motion, so it may also stretch others.", "The lines are at their harmonic, transverse frequencies, and a negative one is imaginary. Stability away from Γ wasn't calculated. Intensities are areas, averaged over directions and for a mole of the formula as it's written. A relative one has the largest as 100, and is null where symmetry forbids the line. Brackets give the direction of the field that is absorbed. Only the main shares of the kinetic energy are given.", "The remaining notes are on the crystal's structure and ground state.", "In our tests on oxides, the gap in r²SCAN with a U missed measured ones by 0.5 eV on average, and was about as often too wide as too narrow.", "r²SCAN+U can choose the wrong magnetic order, or give one to a crystal that really has none."], "caution": "Some of these results are doubtful; see the notes after them.", "values": {"infrared_active_lines": 13, "strongest_line_cm-1": null, "as_calculated_for_the_unstable_structure": {"strongest_line_cm-1": 256, "its_intensity_km_per_mol": 8040, "total_intensity_km_per_mol": 21801, "highest_polar_longitudinal_frequency_cm-1": 702, "lines": [{"frequency_cm-1": -68, "symmetry": "E (⊥ c)", "relative_intensity": 3, "raman_active": true, "kinetic_energy": "O 92%"}, {"frequency_cm-1": 188, "symmetry": "E (⊥ c)", "relative_intensity": 0, "raman_active": true, "kinetic_energy": "Sr 73%"}, {"frequency_cm-1": 191, "symmetry": "E (⊥ c)", "relative_intensity": 12, "raman_active": true, "kinetic_energy": "Ca 69%, O 26%"}, {"frequency_cm-1": 198, "symmetry": "B2 (∥ c)", "relative_intensity": 1, "raman_active": true, "kinetic_energy": "Sr 66%, Ca 17%, Mn 16%"}, {"frequency_cm-1": 225, "symmetry": "B2 (∥ c)", "relative_intensity": 0, "raman_active": true, "kinetic_energy": "Ca 68%, Mn 29%"}, {"frequency_cm-1": 228, "symmetry": "A1", "relative_intensity": null, "raman_active": true, "kinetic_energy": "O 100%"}, {"frequency_cm-1": 250, "symmetry": "B2 (∥ c)", "relative_intensity": 74, "raman_active": true, "kinetic_energy": "O 70%, Mn 21%", "motion": "stretches Mn–O"}, {"frequency_cm-1": 256, "symmetry": "E (⊥ c)", "relative_intensity": 100, "raman_active": true, "kinetic_energy": "Mn 49%, O 47%", "motion": "stretches Mn–O"}, {"frequency_cm-1": 301, "symmetry": "E (⊥ c)", "relative_intensity": 10, "raman_active": true, "kinetic_energy": "O 97%"}, {"frequency_cm-1": 333, "symmetry": "A1", "relative_intensity": null, "raman_active": true, "kinetic_energy": "O 100%"}, {"frequency_cm-1": 399, "symmetry": "B1", "relative_intensity": null, "raman_active": true, "kinetic_energy": "Mn 100%"}, {"frequency_cm-1": 411, "symmetry": "E (⊥ c)", "relative_intensity": 0, "raman_active": true, "kinetic_energy": "Mn 96%"}, {"frequency_cm-1": 432, "symmetry": "E (⊥ c)", "relative_intensity": 0, "raman_active": true, "kinetic_energy": "O 99%"}, {"frequency_cm-1": 437, "symmetry": "B2 (∥ c)", "relative_intensity": 0, "raman_active": true, "kinetic_energy": "O 100%"}, {"frequency_cm-1": 514, "symmetry": "B2 (∥ c)", "relative_intensity": 20, "raman_active": true, "kinetic_energy": "O 100%", "motion": "stretches Mn–O"}, {"frequency_cm-1": 529, "symmetry": "E (⊥ c)", "relative_intensity": 49, "raman_active": true, "kinetic_energy": "O 98%", "motion": "stretches Mn–O"}, {"frequency_cm-1": 577, "symmetry": "A2", "relative_intensity": null, "raman_active": false, "kinetic_energy": "O 100%", "motion": "stretches Mn–O"}, {"frequency_cm-1": 599, "symmetry": "B1", "relative_intensity": null, "raman_active": true, "kinetic_energy": "O 100%", "motion": "stretches Mn–O"}, {"frequency_cm-1": 786, "symmetry": "A2", "relative_intensity": null, "raman_active": false, "kinetic_energy": "O 100%", "motion": "stretches Mn–O"}]}}, "structure": {"cell": {"a": 5.289, "c": 7.616}, "sites": [["Sr", "2a", 0, 0, 0], ["Ca", "2b", 0, 0, 0.5], ["Mn", "4d", 0, 0.5, 0.25], ["O", "4c", 0, 0.5, 0], ["O", "8i", 0.2106, 0.2106, 0.2585]], "relaxed_in": "r²SCAN+U (U = 1.7 eV on Mn)", "starting_structure": "a calculated one from the Materials Project"}, "ground_state": {"method": "r²SCAN+U", "program": "dft", "energy_above_hull_meV_per_atom": 44, "magnetic_order": "antiferromagnetic"}, "notes_on_the_results": {"notes": ["HSE06 gave no electronic permittivity. The response to a field didn't converge with the k-points of our usual mesh, and no finer one was run. So PBEsol stood in for HSE06, with a U of 3.9 eV on Mn. In our tests PBEsol+U's value was 8 to 34% above HSE06's in seven magnets, and 81% in one with a narrow gap, so it doesn't compare well with another crystal's in HSE06.", "No line or strength counts as a value, since the structure is unstable.", "The Born charges, as means over directions and each element's atoms, are 2.51 for Sr, 2.51 for Ca, 6.99 for Mn and −3.16 for O. A line's dipole needn't follow from the mean Born charges, since their principal values run from −6.37 to −1.59 for O.", "An imaginary frequency means that in r²SCAN+U the crystal would distort along that vibration. Moving the atoms along the vibration at 68i cm⁻¹ would lower the space group to Cm or C2, or further, depending on how its components are combined.", "The remaining notes are on the crystal's structure and ground state.", "In rougher runs, whose k-points may differ, another magnetic order lies only 1.9 meV per Mn above the one that is given, and has a gap in r²SCAN+U that is about 0.3 eV narrower."]}, "run_times": {"this_property": ["r²SCAN+U finite-difference Γ-point phonons with their ground state (10 atoms, 200 k-points, spin-polarised): 5.5 min on 16 vCPUs (Intel Xeon).", "r²SCAN+U single point with Berry-phase polarisation (10 atoms, 7×7×7 k-mesh, spin-polarised): 32 s on 4 vCPUs (Intel Xeon).", "r²SCAN+U single point with Berry-phase polarisation, 12 runs (10 atoms, 7×7×7 k-mesh, spin-polarised): 13 to 28 s each on 16 vCPUs, summing to 4.4 min.", "HSE06 single point (10 atoms, 75 k-points, spin-polarised): 14 s on 16 vCPUs (Intel Xeon).", "HSE06 DFPT permittivity and Born charges with their ground state (10 atoms, 75 k-points, spin-polarised): 23 min on 16 vCPUs (Intel Xeon).", "PBEsol+U single point, 2 runs (10 atoms, spin-polarised): 14 s (5×5×5 k-mesh) and 24 s (7×7×7 k-mesh) on 4 vCPUs (Intel Xeon).", "PBEsol+U single point with band energies (10 atoms, 7×7×7 k-mesh, bands at 150 k-points, spin-polarised): 36 s on 16 vCPUs (Intel Xeon).", "PBEsol+U single point with band energies (10 atoms, 7×7×7 k-mesh, bands at 14 k-points, spin-polarised): 18 s on 4 vCPUs (Intel Xeon).", "PBEsol+U DFPT permittivity and Born charges with their ground state (10 atoms, 7×7×7 k-mesh, further k-points of its own for the field's response, spin-polarised): 62 s on 16 vCPUs (Intel Xeon).", "Together these used 9.5 vCPU-hours."]}}